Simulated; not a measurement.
{"formula": "Mg2Pt3Zn2", "space_group": "C2/m", "property": "plasma frequency and Fermi velocity", "method": {"name": "r²SCAN", "program": "The DFT code and BoltzTraP2 26.3.1", "known_error": "In our tests on 28 metals, its plasma frequencies missed the measured ones by 13% in the median and were mostly too high, most of all in the magnets Fe and FeSn, at 1.7 and 2.6 times the measured."}, "notes": ["BoltzTraP2 interpolated the bands from 1276 irreducible k-points. The sums over the Fermi surface are at 300 K, without spin–orbit coupling. The plasma frequency is Drude's, unscreened. All electrons are taken to have one mean free path λ, which isn't calculated. Correlations that make electrons heavier are left out."], "structure": {"cell": {"a": 7.605, "b": 4.405, "c": 7.302, "beta": 111.65}, "sites": [["Mg", "4i", 0.3891, 0, 0.1554], ["Pt", "2a", 0, 0, 0], ["Pt", "4i", 0.2441, 0, 0.7509], ["Zn", "4i", 0.1359, 0, 0.3842]], "relaxed_in": "r²SCAN", "starting_structure": "a calculated one from the Alexandria database"}, "values": {"plasma_frequency_eV": 5.88, "rms_fermi_velocity_1e5_m_per_s": 8.51, "resistivity_times_mean_free_path_1e-16_ohm_m2": 12.7, "lowest_plasma_frequency_eV": 5.8, "highest_plasma_frequency_eV": 6.03, "resistivity_times_mean_free_path_along_best_axis_1e-16_ohm_m2": 12.0, "resistivity_times_mean_free_path_along_worst_axis_1e-16_ohm_m2": 13.1}, "ground_state": {"method": "r²SCAN", "program": "dft", "energy_above_hull_meV_per_atom": 78, "magnetic_order": "none"}, "notes_on_the_results": {"notes": ["The plasma frequency is 6.03 eV at 10° from c, 5.81 along b and 5.80 at 10° from the normal to the bc plane, with a root mean square of 5.88. On their own k-mesh, these sums have 0.30 states per eV and atom at the Fermi level.", "The resistivity times λ is 12.0 × 10⁻¹⁶ Ω m² at 4° from c and 13.1 across that direction, with a harmonic mean of 12.7."]}, "run_times": {"this_property": ["r²SCAN single point with band energies, 5 runs (7 atoms, 405 k-points): from 6 s (bands at 199 k-points) to 13 s (bands at 320 k-points) on 16 vCPUs (AMD EPYC), summing to 45 s.", "BoltzTraP2, band interpolation and Boltzmann transport, 3 runs (7 atoms, 4 bands): from 15 s (199 irreducible k-points) to 15 s (1,276 irreducible k-points) on 4 vCPUs (AMD EPYC), summing to 45 s.", "Together these used 15 vCPU-minutes."]}}